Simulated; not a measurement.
{"material": "LaGa₀.₇₅In₀.₂₅O₃/K₀.₅Ag₀.₅NbO₃ on K₀.₅Ag₀.₅NbO₃(001)", "family": "junctions of perovskite oxides", "design": {"substrate": "K0.5Ag0.5NbO3", "face": "001", "first": "LaGa0.75In0.25O3", "second": "K0.5Ag0.5NbO3"}, "junction": "LaGa₀.₇₅In₀.₂₅O₃/K₀.₅Ag₀.₅NbO₃ on K₀.₅Ag₀.₅NbO₃(001)", "structure": "perovskite", "substrate": "K₀.₅Ag₀.₅NbO₃", "face": "(001)", "method": {"program": "dft", "version": "0.2.0 for most permittivities and relaxations of superlattices", "settings": "PAW at 520 eV. Each layer is relaxed in r²SCAN as a strained bulk crystal. Its band edges are those of a dielectric-dependent hybrid, which is PBE0 with its share of exact exchange set once to the inverse of the layer's electronic permittivity in r²SCAN. r²SCAN adds the shifts from a finer k-mesh and from spin–orbit coupling. The potentials at the atoms of an r²SCAN superlattice line up the two layers, whose middles are held while the interfaces relax, and the barriers are the mean of its two interfaces'."}, "check_against_measurements": {"summary": "The barrier for holes was compared with five measured junctions (Schafranek et al., 2011; Treske et al., 2015; Baniecki et al., 2017; Kim et al., 2019; Hoffmann et al., 2026), which are too few for a verdict. Two of the five are photoemission values that their authors think 0.3 and 0.4 eV too small, and two more junctions were left out since laboratories disagree. Its mean error was 0.58 eV in a value, more than the measured values' mean size of 0.34 eV, and 0.43 eV in a change between two junctions, which beats predicting no change (0.73 eV) only through one of the five. Two barriers calculated as 1.1 eV were measured as 0.16 and 0.30 eV, and one calculated as −0.54 eV as 0.15 eV. HSE06, which hadn't been chosen beforehand, did better on the same five, with 0.37 eV in a value and 0.16 eV in a change. The barrier for electrons did worse than predicting no change, with a mean error of 1.2 eV on six junctions, whose values were derived from valence offsets and gaps, or from tunnelling fits that their authors call underestimates (Kim et al., 2017 and 2019; Cho et al., 2021). Alloys and the gaps are unchecked.", "properties": {"barrier for holes": {"bar": "missed, with too few cases, an error in a change of 0.43 eV, against a bar of 0.35 and 0.73 for predicting no change, and an error in a value of 0.58 eV, against a bar of 0.17", "least_change_taken_as_resolved": "0.75 eV"}}, "failed": {"barrier for electrons": "an error in a change of 0.83 eV, against a bar of 0.13 and 0.27 for predicting no change"}}, "warnings": "An alloy is one small ordered cell, the interfaces are undoped, and the atoms don't vibrate. Whether a layer could be grown, or would relax its strain, separate or take another structure, is untested. Each bulk layer keeps a centre of inversion, so a ferroelectric is calculated unpolarised. The superlattice's free planes can polarise. In five junctions with a titanate, barring their moves in the plane changed the r²SCAN line-up by up to 0.05 eV. Relaxed in the DFT code's r²SCAN, eleven alloys' lattice constants lay from 0.1% below to 0.8% above the interpolated ones, so an alloy's strains can be out by that much. Two B cations in equal amounts are in rock-salt order, whose gap may be far from a random alloy's. The layers share an AO plane at one interface and a BO₂ plane at the other, and the barriers are the mean of the two. Those planes leave no charge even where the cations' valences differ, so any electron gas is left out.", "definitions": "The barrier for electrons is the second layer's conduction edge less the first's, and that for holes is the first's valence edge less the second's. Of the four methods, the last is the result, and the only one that the check against measurements speaks of. The substrate only sets the lattice in the plane. Strain is positive under tension, against a lattice that in an alloy is interpolated linearly between calculated ones.", "barriers_from_the_first_layer_into_the_second_eV": {"r²SCAN": {"electrons": -2.203, "holes": -0.065}, "HSE06": {"electrons": -2.248, "holes": -0.086}, "dielectric-dependent hybrid": {"electrons": -2.338, "holes": -0.414}, "that hybrid with spin–orbit coupling": {"electrons": -2.353, "holes": -0.426}}, "calculated_alignment": "straddling (type I)", "layers": [{"material": "LaGa₀.₇₅In₀.₂₅O₃", "is_an_ordered_model_of_an_alloy": true, "strains_along_the_cell_vectors_in_the_plane_percent": [0.21, 0.21], "principal_strains_in_the_plane_percent": [0.21, 0.21], "strain_along_the_growth_percent": 0.18, "mean_bonds_A": {"In–O": 2.13, "Ga–O": 2.0}, "mean_B_O_B_angles_degrees": {"in the plane": 154.4, "across the plane": 153.8}, "electronic_permittivity_r2scan": 4.59, "share_of_exact_exchange": 0.218, "orbitals_of_the_edges_r2scan": {"valence": {"O 2p": 0.928, "In 4d": 0.006, "La 5p": 0.015, "La 5d": 0.034, "La 4f": 0.011}, "conduction": {"O 2s": 0.259, "O 2p": 0.13, "In 5s": 0.139, "Ga 4s": 0.307, "La 5s": 0.018, "La 6s": 0.124, "La 5d": 0.012, "La 4f": 0.01}}, "gap_eV": {"r²SCAN": 4.131, "HSE06": 5.09, "dielectric-dependent hybrid": 5.51, "that hybrid with spin–orbit coupling": 5.51}, "structure_before_relaxing_A": {"symbols": ["O", "O", "O", "O", "O", "O", "O", "O", "O", "O", "O", "O", "In", "Ga", "Ga", "Ga", "La", "La", "La", "La"], "cell": [[5.603, 0.0, 0.0], [0.0, 5.603, 0.0], [0.0, 0.0, 7.896835]], "positions": [[1.260675, 1.540825, -0.197418], [4.062175, 1.260675, 0.197418], [1.540825, 4.342325, -0.197418], [4.342325, 4.062175, 0.197418], [0.280155, 0.0, 1.974209], [2.521345, 2.8015, 1.974209], [1.260675, 1.540825, 4.145835], [4.062175, 1.260675, 3.751], [1.540825, 4.342325, 4.145835], [4.342325, 4.062175, 3.751], [-0.280155, 0.0, 5.922626], [3.081655, 2.8015, 5.922626], [0.0, 0.0, 0.0], [2.8015, 2.8015, 0.0], [0.0, 0.0, 3.948417], [2.8015, 2.8015, 3.948417], [2.8015, 0.0, 1.974209], [0.0, 2.8015, 1.974209], [2.8015, 0.0, 5.922626], [0.0, 2.8015, 5.922626]]}, "structure_after_relaxing_A": {"symbols": ["O", "O", "O", "O", "O", "O", "O", "O", "O", "O", "O", "O", "In", "Ga", "Ga", "Ga", "La", "La", "La", "La"], "cell": [[5.603, 0.0, 0.0], [0.0, 5.603, 0.0], [-0.023992, -0.007289, 7.921088]], "positions": [[1.191729, 1.705353, 7.567529], [3.8772, 1.198402, 0.344232], [1.701808, 4.397309, 7.576857], [4.387279, 3.890357, 0.353559], [0.439095, 0.089771, 2.083172], [2.339202, 2.898735, 2.013252], [1.243226, 1.554405, 4.297029], [4.038938, 1.249732, 3.630348], [1.540071, 4.345979, 4.29074], [4.335783, 4.041306, 3.624059], [5.139913, -0.09706, 5.837916], [3.239806, 2.696976, 5.907836], [-0.0, 0.0, -0.0], [2.8015, 2.8015, -0.0], [-0.011996, -0.003645, 3.960544], [2.789504, 2.797855, 3.960544], [2.833992, -0.197716, 2.025887], [-0.047599, 2.63064, 2.037152], [2.745017, 0.190427, 5.895202], [0.023608, 2.965071, 5.883937]]}}, {"material": "K₀.₅Ag₀.₅NbO₃", "is_an_ordered_model_of_an_alloy": true, "strains_along_the_cell_vectors_in_the_plane_percent": [0.0, 0.0], "principal_strains_in_the_plane_percent": [0.0, 0.0], "strain_along_the_growth_percent": 0.51, "mean_bonds_A": {"Nb–O": 1.986}, "mean_B_O_B_angles_degrees": {"in the plane": 175.0, "across the plane": 174.5}, "electronic_permittivity_r2scan": 6.21, "share_of_exact_exchange": 0.161, "orbitals_of_the_edges_r2scan": {"valence": {"O 2p": 0.817, "Ag 4d": 0.181}, "conduction": {"Nb 4d": 1.0}}, "gap_eV": {"r²SCAN": 1.863, "HSE06": 2.756, "dielectric-dependent hybrid": 2.758, "that hybrid with spin–orbit coupling": 2.731}, "structure_before_relaxing_A": {"symbols": ["O", "O", "O", "O", "O", "O", "O", "O", "O", "O", "O", "O", "Nb", "Nb", "Nb", "Nb", "K", "Ag", "K", "Ag"], "cell": [[5.603, 0.0, 0.0], [0.0, 5.603, 0.0], [0.0, 0.0, 7.924]], "positions": [[1.260675, 1.540825, -0.198096], [4.062175, 1.260675, 0.198096], [1.540825, 4.342325, -0.198096], [4.342325, 4.062175, 0.198096], [0.280156, 0.0, 1.981], [2.521344, 2.8015, 1.981], [1.260675, 1.540825, 4.160096], [4.062175, 1.260675, 3.763904], [1.540825, 4.342325, 4.160096], [4.342325, 4.062175, 3.763904], [-0.280156, 0.0, 5.943], [3.081656, 2.8015, 5.943], [0.0, 0.0, 0.0], [2.8015, 2.8015, 0.0], [0.0, 0.0, 3.962], [2.8015, 2.8015, 3.962], [2.8015, 0.0, 1.981], [0.0, 2.8015, 1.981], [2.8015, 0.0, 5.943], [0.0, 2.8015, 5.943]]}, "structure_after_relaxing_A": {"symbols": ["O", "O", "O", "O", "O", "O", "O", "O", "O", "O", "O", "O", "Nb", "Nb", "Nb", "Nb", "K", "Ag", "K", "Ag"], "cell": [[5.603, 0.0, 0.0], [0.0, 5.603, 0.0], [0.0, 0.0, 7.964309]], "positions": [[1.358058, 1.443508, 7.86889], [4.159883, 1.35847, 0.001757], [1.443117, 4.24453, 7.962552], [4.244942, 4.159492, 0.095419], [0.054377, 0.077967, 1.991077], [2.720238, 2.749438, 1.991077], [1.358058, 1.443508, 4.077573], [4.159883, 1.35847, 3.980398], [1.443117, 4.24453, 3.983911], [4.244942, 4.159492, 3.886736], [5.548623, -0.077967, 5.973231], [2.882762, 2.853562, 5.973231], [-0.0, -0.0, -0.0], [2.8015, 2.8015, -0.0], [-0.0, -0.0, 3.982154], [2.8015, 2.8015, 3.982154], [2.805236, -0.004388, 1.991077], [0.003071, 2.797601, 1.991077], [2.797764, 0.004388, 5.973231], [-0.003071, 2.805399, 5.973231]]}}], "superlattice": {"thicknesses_A": {"K₀.₅Ag₀.₅NbO₃": 21.9, "LaGa₀.₇₅In₀.₂₅O₃": 25.7}, "atoms_held": [1, 3, 6, 8, 11, 14, 17, 20, 23, 26, 29, 31, 34, 36, 39, 42, 45, 48, 51, 53, 56, 59, 63, 66, 70, 73, 76, 79, 82, 85, 89, 92, 95, 98, 102, 105, 108, 111, 115, 118], "structure_before_relaxing_A": {"symbols": ["O", "O", "O", "O", "O", "O", "O", "O", "O", "O", "O", "O", "O", "O", "O", "O", "O", "O", "O", "O", "O", "O", "O", "O", "O", "O", "O", "O", "O", "O", "O", "O", "O", "Nb", "Nb", "Nb", "Nb", "Nb", "Nb", "Nb", "Nb", "Nb", "Nb", "Nb", "K", "K", "K", "Ag", "Ag", "Ag", "K", "K", "Ag", "Ag", "Ag", "O", "O", "O", "O", "O", "O", "O", "O", "O", "O", "O", "O", "O", "O", "O", "O", "O", "O", "O", "O", "O", "O", "O", "O", "O", "O", "O", "O", "O", "O", "O", "O", "O", "O", "O", "O", "O", "O", "O", "In", "In", "In", "Ga", "Ga", "Ga", "Ga", "Ga", "Ga", "Ga", "Ga", "Ga", "Ga", "La", "La", "La", "La", "La", "La", "La", "La", "La", "La", "La", "La", "La"], "cell": [[5.603, 0.0, 0.0], [0.0, 5.603, 0.0], [-0.077974, -0.023689, 47.645386]], "positions": [[1.280084, 1.419819, 47.549967], [1.358058, 1.443508, 7.86889], [1.358058, 1.443508, 15.833199], [4.159883, 1.35847, 7.966066], [4.159883, 1.35847, 15.930375], [1.365143, 4.220841, 47.643629], [1.443117, 4.24453, 7.962552], [1.443117, 4.24453, 15.926861], [4.244942, 4.159492, 8.059728], [4.244942, 4.159492, 16.024037], [0.054377, 0.077967, 1.991077], [0.054377, 0.077967, 9.955386], [0.054377, 0.077967, 17.919695], [2.720238, 2.749438, 1.991077], [2.720238, 2.749438, 9.955386], [2.720238, 2.749438, 17.919695], [1.358058, 1.443508, 4.077573], [1.358058, 1.443508, 12.041882], [1.358058, 1.443508, 20.006191], [4.159883, 1.35847, 3.980398], [4.159883, 1.35847, 11.944707], [4.159883, 1.35847, 19.909016], [1.443117, 4.24453, 3.983911], [1.443117, 4.24453, 11.94822], [1.443117, 4.24453, 19.912529], [4.244942, 4.159492, 3.886736], [4.244942, 4.159492, 11.851045], [4.244942, 4.159492, 19.815354], [5.548623, 5.525033, 5.973231], [5.548623, 5.525033, 13.93754], [2.882762, 2.853562, 5.973231], [2.882762, 2.853562, 13.93754], [2.882762, 2.853562, 21.901849], [-0.0, -0.0, 0.0], [-0.0, -0.0, 7.964309], [-0.0, -0.0, 15.928618], [2.8015, 2.8015, 7.964309], [2.8015, 2.8015, 15.928618], [-0.0, -0.0, 3.982154], [-0.0, -0.0, 11.946463], [-0.0, -0.0, 19.910772], [2.8015, 2.8015, 3.982154], [2.8015, 2.8015, 11.946463], [2.8015, 2.8015, 19.910772], [2.805236, 5.598612, 1.991077], [2.805236, -0.004388, 9.955386], [2.805236, -0.004388, 17.919695], [0.003071, 2.797601, 1.991077], [0.003071, 2.797601, 9.955386], [0.003071, 2.797601, 17.919695], [2.797764, 0.004388, 5.973231], [2.797764, 0.004388, 13.93754], [-0.003071, 2.805399, 5.973231], [-0.003071, 2.805399, 13.93754], [-0.003071, 2.805399, 21.901849], [1.209723, 1.71082, 23.528563], [1.185731, 1.703531, 31.449651], [1.161739, 1.696242, 39.370739], [3.871202, 1.19658, 24.226354], [3.84721, 1.189291, 32.147442], [3.823218, 1.182002, 40.06853], [3.8772, 1.198402, 0.344232], [1.719802, 4.402776, 23.537891], [1.69581, 4.395487, 31.458979], [1.671818, 4.388198, 39.380067], [4.381281, 3.888535, 24.235681], [4.357289, 3.881246, 32.156769], [4.333297, 3.873957, 40.077857], [4.387279, 3.890357, 0.353559], [0.433097, 0.087949, 25.965294], [0.409105, 0.08066, 33.886382], [0.385113, 0.073371, 41.80747], [2.333204, 2.896913, 25.895374], [2.309212, 2.889624, 33.816462], [2.28522, 2.882335, 41.73755], [1.237228, 1.552583, 28.179151], [1.213236, 1.545294, 36.100239], [1.189244, 1.538005, 44.021327], [4.03294, 1.24791, 27.51247], [4.008948, 1.240621, 35.433558], [3.984956, 1.233332, 43.354646], [1.534073, 4.344157, 28.172862], [1.510081, 4.336868, 36.09395], [1.486089, 4.329579, 44.015038], [4.329785, 4.039484, 27.506181], [4.305793, 4.032195, 35.427269], [4.281801, 4.024906, 43.348357], [5.157907, 5.511407, 21.79895], [5.133915, 5.504118, 29.720038], [5.109923, 5.496829, 37.641126], [5.085931, 5.48954, 45.562214], [3.233808, 2.695154, 29.789958], [3.209816, 2.687865, 37.711046], [3.185824, 2.680576, 45.632134], [-0.005998, -0.001822, 23.882122], [-0.02999, -0.009111, 31.80321], [-0.053982, -0.0164, 39.724298], [2.795502, 2.799678, 23.882122], [2.77151, 2.792389, 31.80321], [2.747518, 2.7851, 39.724298], [2.8015, 2.8015, -0.0], [-0.017994, -0.005467, 27.842666], [-0.041986, -0.012756, 35.763754], [-0.065978, -0.020045, 43.684842], [2.783506, 2.796033, 27.842666], [2.759514, 2.788744, 35.763754], [2.735522, 2.781455, 43.684842], [2.827994, 5.403462, 25.908009], [2.804002, 5.396173, 33.829097], [2.78001, 5.388884, 41.750185], [5.549403, 2.628818, 25.919274], [5.525411, 2.621529, 33.840362], [5.501419, 2.61424, 41.76145], [2.763011, 0.195894, 21.856236], [2.739019, 0.188605, 29.777324], [2.715027, 0.181316, 37.698412], [2.691035, 0.174027, 45.6195], [0.01761, 2.963249, 29.766059], [-0.006382, 2.95596, 37.687147], [-0.030374, 2.948671, 45.608235]]}, "structure_after_relaxing_A": {"symbols": ["O", "O", "O", "O", "O", "O", "O", "O", "O", "O", "O", "O", "O", "O", "O", "O", "O", "O", "O", "O", "O", "O", "O", "O", "O", "O", "O", "O", "O", "O", "O", "O", "O", "Nb", "Nb", "Nb", "Nb", "Nb", "Nb", "Nb", "Nb", "Nb", "Nb", "Nb", "K", "K", "K", "Ag", "Ag", "Ag", "K", "K", "Ag", "Ag", "Ag", "O", "O", "O", "O", "O", "O", "O", "O", "O", "O", "O", "O", "O", "O", "O", "O", "O", "O", "O", "O", "O", "O", "O", "O", "O", "O", "O", "O", "O", "O", "O", "O", "O", "O", "O", "O", "O", "O", "O", "In", "In", "In", "Ga", "Ga", "Ga", "Ga", "Ga", "Ga", "Ga", "Ga", "Ga", "Ga", "La", "La", "La", "La", "La", "La", "La", "La", "La", "La", "La", "La", "La"], "cell": [[5.603, 0.0, 0.0], [0.0, 5.603, 0.0], [-0.077974, -0.023689, 47.645386]], "positions": [[1.286819, 1.411417, 47.265127], [1.358058, 1.443508, 7.86889], [1.28784, 1.499716, 15.755636], [4.159883, 1.35847, 7.966066], [4.0975, 1.328696, 15.950907], [1.408866, 4.268342, 47.318715], [1.443117, 4.24453, 7.962552], [1.438414, 4.286279, 15.909554], [4.244942, 4.159492, 8.059728], [4.238665, 4.153504, 16.064132], [0.160425, 0.151161, 1.971208], [0.054377, 0.077967, 9.955386], [0.135142, 0.158274, 17.916621], [2.575071, 2.75811, 1.962669], [2.720238, 2.749438, 9.955386], [2.561583, 2.724556, 17.902905], [1.276054, 1.536379, 4.138652], [1.358058, 1.443508, 12.041882], [1.317963, 1.479348, 20.199283], [4.108457, 1.352318, 3.901857], [4.159883, 1.35847, 11.944707], [4.011715, 1.173443, 19.866497], [1.494439, 4.351447, 3.991355], [1.443117, 4.24453, 11.94822], [1.672323, 4.411669, 20.06583], [4.282098, 4.164172, 3.809984], [4.244942, 4.159492, 11.851045], [4.436946, 3.987167, 19.534187], [5.515145, 5.534184, 5.96474], [5.548623, 5.525033, 13.93754], [2.912363, 2.860761, 5.972026], [2.882762, 2.853562, 13.93754], [3.180501, 2.854997, 21.809258], [-0.023088, 0.023112, 0.088394], [0.0, 0.0, 7.964309], [0.111192, 0.020521, 15.897529], [2.8015, 2.8015, 7.964309], [2.913439, 2.79888, 15.944308], [0.007579, -0.105375, 4.025924], [0.0, 0.0, 11.946463], [0.004975, 0.131297, 19.876825], [2.766823, 2.698046, 3.887113], [2.8015, 2.8015, 11.946463], [2.904988, 2.952258, 19.913877], [2.82145, 5.553975, 1.935882], [2.805236, -0.004388, 9.955386], [2.832967, 0.004924, 17.871373], [-0.006681, 2.785911, 1.939259], [0.003071, 2.797601, 9.955386], [0.117914, 2.834226, 17.874418], [2.796705, -0.004889, 5.976084], [2.797764, 0.004388, 13.93754], [-0.064604, 2.754267, 5.974272], [-0.003071, 2.805399, 13.93754], [-0.009224, 2.901034, 22.105718], [1.291677, 1.666277, 23.516631], [1.185731, 1.703531, 31.449651], [1.15748, 1.698655, 39.379292], [3.89943, 1.206835, 24.144757], [3.84721, 1.189291, 32.147442], [3.816566, 1.175389, 40.08978], [4.163338, 1.328779, -0.026014], [1.821045, 4.48271, 23.709068], [1.69581, 4.395487, 31.458979], [1.679494, 4.392644, 39.40412], [4.323413, 3.952562, 24.383964], [4.357289, 3.881246, 32.156769], [4.33434, 3.866873, 40.107649], [4.347591, 4.103546, 0.130106], [0.422352, 0.115341, 25.972719], [0.409105, 0.08066, 33.886382], [0.367015, 0.083973, 41.829006], [2.338768, 2.826654, 25.928977], [2.309212, 2.889624, 33.816462], [2.287809, 2.864201, 41.76663], [1.256774, 1.539782, 28.206698], [1.213236, 1.545294, 36.100239], [1.17432, 1.523114, 44.05714], [4.058732, 1.260992, 27.54292], [4.008948, 1.240621, 35.433558], [3.964467, 1.205713, 43.452483], [1.542563, 4.339846, 28.163032], [1.510081, 4.336868, 36.09395], [1.470702, 4.323552, 44.007795], [4.335035, 4.038101, 27.524637], [4.305793, 4.032195, 35.427269], [4.280271, 4.015616, 43.406002], [5.240301, 5.353905, 21.75739], [5.14087, 5.494479, 29.72632], [5.109923, 5.496829, 37.641126], [5.176365, 5.475906, 45.642401], [3.236505, 2.699301, 29.80509], [3.209816, 2.687865, 37.711046], [3.101006, 2.791188, 45.651538], [0.014231, -0.04819, 23.872113], [-0.02999, -0.009111, 31.80321], [-0.05652, -0.018047, 39.73578], [2.785811, 2.829787, 23.967235], [2.77151, 2.792389, 31.80321], [2.746861, 2.780191, 39.736111], [2.812172, 2.820877, 0.00901], [-0.009294, -0.005361, 27.849021], [-0.041986, -0.012756, 35.763754], [-0.056924, -0.0424, 43.723545], [2.794348, 2.791543, 27.863178], [2.759514, 2.788744, 35.763754], [2.703921, 2.766199, 43.719684], [2.837704, 5.420548, 25.939195], [2.804002, 5.396173, 33.829097], [2.775303, 5.378798, 41.773756], [5.55562, 2.623901, 25.924423], [5.525411, 2.621529, 33.840362], [5.49411, 2.60671, 41.803541], [2.780593, 0.253512, 22.04701], [2.744776, 0.183047, 29.784249], [2.715027, 0.181316, 37.698412], [2.71243, 0.080362, 45.631713], [0.019165, 2.959448, 29.762501], [-0.006382, 2.95596, 37.687147], [-0.074273, 2.878162, 45.686398]]}}, "run_times": ["r²SCAN relaxation of a strained layer in the DFT code, 4 runs (20 atoms): 39 to 52 s each on 16 vCPUs (AMD EPYC, Intel Xeon).", "r²SCAN bands and permittivity of a strained layer in the DFT code, 2 runs (20 atoms): 90 to 101 s each on 16 vCPUs (AMD EPYC, Intel Xeon).", "r²SCAN, HSE06, dielectric-dependent hybrid and spin–orbit levels of a strained layer in the DFT code, 2 runs (20 atoms): 293 to 316 s each on 16 vCPUs (AMD EPYC, Intel Xeon).", "r²SCAN relaxation of the superlattice (120 atoms): 389 s on 16 vCPUs (AMD EPYC)."]}